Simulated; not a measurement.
{"material": "amorphous SiO₂/largely crystalline HfO₂ with an oxide layer of 50% Ta and 50% Zr, at 10.9×10¹⁴ cations/cm²", "family": "thinner and thicker dipole layers between amorphous silica and largely crystalline hafnia", "design": {"dopant": "Ta", "codopant": "Zr", "share": 50, "cations": 12}, "added_cations_1e14_per_cm2": {"Ta": 5.44, "Zr": 5.44}, "method": "Learned potentials made this structure. NEP89 quenched the two films, and PET-MAD relaxed them, and then, with every mass set to 25 u, melted the middle of the stack at 5000 K, held it at 3200 K for 4.5 ps, cooled it to 1400 K in 9 ps and then to 100 K, and relaxed it. r²SCAN at 500 eV (PAW, Γ point, dipole correction) then relaxed it for up to 12 steps, towards 0.12 eV/Å. Atoms tagged 0 stayed where the potentials put them, and those tagged 2 moved as one body. The undoped stacks' and crystalline oxides' values were calculated beforehand in the DFT code, with the same PAW files. A threshold shift is the vacuum step of a blank, which is the same stack with a layer of HfO₂, less this stack's. The blank's layer has as many cations as this one. What HSE06 adds to the blank is taken from a blank with eight. No cell was tested for whether bonds still join the silica to the hafnia.", "check_against_measurements": "At this dose the method failed its check. With La, Al and Y, mean shifts from the blank were 0.37 V off, where predicting no shift gives 0.29, though the three came out in the measured order. From the stack with no layer, which wasn't the check's zero, they were 0.20 V off. The measured values were interpolated or scaled from other doses, and the other elements and quantities are unchecked at this one. Measured with Ta alone, in other stacks: about +0.1 V from a cap of unknown dose (Sato et al., VLSI Symposium 2008). No measured shift was compared for Zr.", "limits": "There is no silicon channel, gate metal or fixed charge, and the layer was put at the interface by hand. The potentials have no explicit long-range electrostatics. PET-MAD's energies favour large dipoles more than r²SCAN's do, so it probably exaggerates differences between layers. The slab's free faces can set its gap. The melt's height is fixed by an assumed volume for each oxide, which the added thickness mostly repeats.", "note": "This is one small glass. Its step scatters from glass to glass by 0.6 to 1.2 V, depending on the layer, so only the mean of many is a prediction. A state's shares are as the DFT code divides it among the atoms, and another division would give other shares.", "zero_of_the_shifts": "The blank only adds HfO₂ to HfO₂, which should shift nothing, yet its vacuum step lies 0.41 ± 0.05 V from that of the stack with no layer, for an unknown cause. So the zero of these shifts is unsure by about that much, and those from the blank were mostly more negative than the measured ones. This layer's mean shift is negative from the blank and positive from the stack with no layer, so the calculation doesn't show which way it moves a threshold.", "threshold_shift_of_all_cells_V": {"mean": -0.177, "standard_error": 0.065, "cells": 128, "mean_from_the_stack_with_no_layer": 0.232}, "r2SCAN": {"vacuum_step_hafnia_less_silica_eV": -2.252, "slab_gap_eV": 3.524, "highest_filled_state_shares": {"Si": 0.02, "O": 0.96, "Hf": 0.0, "Zr": 0.02, "Ta": 0.0}, "lowest_empty_state_shares": {"Si": 0.0, "O": 0.34, "Hf": 0.07, "Zr": 0.02, "Ta": 0.57}, "threshold_shift_V": 0.317, "largest_force_left_eV_per_angstrom": 0.075, "dopants": {"Ta": {"effective_coordination_number": 5.41, "oxygen_bond_angstrom": 1.97, "share_of_its_oxygens_on_Si": 0.27, "share_of_its_oxygens_on_Hf": 0.48}, "Zr": {"effective_coordination_number": 5.09, "oxygen_bond_angstrom": 2.066, "share_of_its_oxygens_on_Si": 0.41, "share_of_its_oxygens_on_Hf": 0.28}}, "Si_O_Si_bridges": 38, "oxygens_on_one_Si": 20, "O_O_bonds": 0}, "structure_from_the_learned_potentials": {"cell_angstrom": [10.5, 10.5, 31.0], "elements": "Si O Si Si Si O O Si O O Si O O O O O Si O Si O O O O Si O Si Si O O O O Si O O O Si Si Si O O O Si Si Si Si O Si O O O O O O Si O O Si O O O O O O O O O Si O O Si O O Hf Hf O O O O Hf O Hf O O O O O O O Hf O O O O Hf Hf O O O Hf Hf O O Hf Hf O O O Hf O O O O O O O Hf Hf O Hf O O O O O O O O Hf O Hf O Hf Hf O O Hf O Hf O Hf O Hf Hf O O O Zr O O Ta O O Zr O Zr O O O O O O O Ta O O O Ta Ta O Ta Zr Zr O O O O O Zr O Ta O O O", "tags": "000101000001100001110101011000110100001110110110101011000011010011101011212221211122111211212222122122212211221122212211112211121211211221221111111111111111111111111111111111111111111", "positions_angstrom": [[4.517, 4.554, 6.255], [3.075, 4.313, 6.949], [4.161, 9.939, 6.272], [6.31, 9.212, 12.259], [8.043, 7.101, 6.338], [4.135, 0.904, 10.329], [4.951, 3.144, 5.599], [3.866, 0.668, 8.753], [1.1, 3.578, 8.615], [8.564, 9.489, 8.704], [5.426, 1.963, 6.616], [7.445, 9.21, 13.452], [8.972, 10.203, 20.062], [9.339, 2.092, 8.343], [1.422, 2.11, 6.508], [8.844, 5.83, 5.741], [1.598, 0.598, 7.089], [5.141, 10.235, 12.693], [3.548, 5.044, 13.01], [9.325, 10.456, 11.204], [9.036, 8.365, 6.4], [2.924, 1.072, 13.768], [6.899, 2.22, 7.181], [4.296, 3.421, 17.042], [2.257, 0.732, 8.567], [4.954, 6.718, 11.071], [8.42, 9.474, 10.313], [7.51, 6.721, 7.836], [4.508, 1.939, 7.97], [8.569, 0.456, 6.447], [9.481, 5.537, 10.85], [9.478, 4.169, 11.713], [5.689, 4.797, 7.362], [2.106, 8.595, 12.977], [2.621, 10.382, 6.053], [6.006, 6.187, 8.134], [9.541, 4.578, 6.457], [8.461, 1.982, 6.962], [10.021, 1.02, 17.733], [5.681, 6.257, 9.707], [8.045, 3.879, 12.358], [9.264, 9.726, 7.236], [7.192, 3.001, 13.439], [7.853, 5.104, 15.565], [1.624, 3.633, 7.062], [3.106, 3.483, 12.762], [1.278, 8.769, 14.376], [5.227, 0.574, 5.801], [4.641, 5.344, 11.858], [0.638, 4.596, 6.198], [4.095, 5.608, 14.416], [5.017, 7.252, 7.414], [1.011, 7.326, 15.085], [9.881, 7.005, 11.364], [9.304, 4.631, 8.091], [4.519, 5.859, 5.264], [5.155, 7.275, 5.787], [0.322, 10.137, 7.281], [7.075, 3.915, 14.792], [8.764, 7.958, 10.771], [6.736, 7.377, 5.403], [4.757, 4.939, 16.879], [4.384, 8.617, 5.366], [4.37, 9.854, 7.912], [9.856, 3.137, 10.542], [3.51, 7.489, 10.888], [2.194, 7.445, 11.823], [8.979, 3.137, 5.94], [9.954, 6.88, 12.974], [10.008, 3.449, 8.976], [5.76, 2.651, 12.774], [3.856, 2.674, 15.662], [3.655, 2.849, 24.216], [5.42, 6.262, 21.568], [8.898, 1.438, 23.73], [3.657, 1.477, 25.69], [1.908, 3.967, 23.913], [6.987, 2.587, 22.154], [0.156, 2.852, 24.211], [7.121, 5.202, 21.894], [7.146, 3.653, 20.445], [2.996, 7.277, 16.901], [5.404, 1.438, 23.73], [3.653, 6.737, 25.661], [2.479, 0.62, 17.544], [0.095, 7.792, 22.02], [0.156, 0.043, 21.886], [1.91, 9.224, 23.902], [7.49, 6.625, 18.372], [8.558, 5.111, 19.817], [7.156, 4.298, 25.734], [7.056, 10.041, 18.464], [3.652, 4.295, 25.736], [0.159, 8.107, 24.182], [5.404, 5.445, 25.299], [8.904, 3.964, 23.919], [0.164, 1.608, 13.084], [3.661, 9.533, 25.72], [8.908, 0.182, 25.307], [0.153, 9.018, 20.41], [5.403, 3.965, 23.924], [0.158, 4.297, 25.728], [7.158, 8.104, 24.186], [3.549, 3.655, 20.14], [0.155, 6.737, 25.654], [5.401, 6.692, 23.708], [3.789, 7.727, 21.987], [8.802, 6.401, 21.591], [5.413, 9.222, 23.904], [1.908, 6.697, 23.703], [3.666, 5.255, 21.671], [7.459, 6.54, 14.92], [7.153, 1.479, 25.691], [0.16, 9.535, 25.72], [0.158, 1.478, 25.681], [8.953, 1.154, 21.658], [3.66, 8.104, 24.183], [7.153, 6.737, 25.662], [10.484, 3.839, 20.195], [6.266, 1.803, 20.017], [8.247, 10.15, 15.998], [0.005, 5.312, 21.653], [8.9, 6.693, 23.704], [7.162, 9.534, 25.725], [3.896, 9.25, 18.6], [7.644, 5.072, 17.166], [0.213, 2.608, 22.043], [1.907, 5.445, 25.292], [1.913, 7.681, 20.065], [7.153, 2.851, 24.217], [7.186, 7.826, 22.107], [7.218, 9.112, 20.511], [8.905, 5.445, 25.294], [5.415, 2.464, 17.707], [6.131, 7.274, 19.886], [5.411, 0.183, 25.309], [1.911, 1.441, 23.728], [1.889, 6.279, 21.546], [8.908, 9.222, 23.902], [1.911, 0.183, 25.306], [8.438, 8.001, 17.279], [1.873, 1.21, 21.564], [3.486, 9.126, 20.58], [7.163, 0.099, 21.933], [1.355, 2.005, 15.827], [5.364, 9.965, 20.453], [4.322, 1.451, 12.234], [0.878, 7.459, 10.884], [6.89, 9.739, 10.814], [4.492, 6.656, 16.003], [9.469, 5.027, 15.325], [7.922, 1.624, 13.77], [5.178, 0.615, 18.441], [10.406, 9.537, 14.221], [9.233, 0.27, 13.173], [4.797, 0.171, 16.361], [8.876, 2.54, 20.209], [6.002, 7.272, 17.108], [1.826, 10.164, 20.165], [0.121, 3.733, 18.119], [0.196, 9.034, 18.236], [5.373, 4.558, 19.985], [1.024, 2.183, 17.754], [3.732, 2.628, 22.029], [2.194, 9.544, 15.534], [5.128, 8.126, 14.949], [3.223, 0.853, 15.686], [0.344, 5.722, 14.292], [5.848, 7.682, 11.988], [5.318, 1.154, 21.611], [7.047, 8.388, 15.425], [2.171, 8.975, 17.616], [3.916, 1.499, 19.972], [1.856, 4.764, 20.128], [1.622, 4.542, 14.905], [2.997, 3.358, 18.069], [2.214, 6.018, 12.676], [1.48, 2.763, 13.874], [0.123, 4.238, 12.879], [8.865, 9.926, 17.689], [3.609, 0.062, 22.074], [8.798, 7.699, 19.982], [1.33, 2.218, 19.796]]}, "structure_after_r2SCAN": {"cell_angstrom": [10.5, 10.5, 31.0], "elements": "Si O Si Si Si O O Si O O Si O O O O O Si O Si O O O O Si O Si Si O O O O Si O O O Si Si Si O O O Si Si Si Si O Si O O O O O O Si O O Si O O O O O O O O O Si O O Si O O Hf Hf O O O O Hf O Hf O O O O O O O Hf O O O O Hf Hf O O O Hf Hf O O Hf Hf O O O Hf O O O O O O O Hf Hf O Hf O O O O O O O O Hf O Hf O Hf Hf O O Hf O Hf O Hf O Hf Hf O O O Zr O O Ta O O Zr O Zr O O O O O O O Ta O O O Ta Ta O Ta Zr Zr O O O O O Zr O Ta O O O", "tags": "000101000001100001110101011000110100001110110110101011000011010011101011212221211122111211212222122122212211221122212211112211121211211221221111111111111111111111111111111111111111111", "positions_angstrom": [[4.517, 4.554, 6.255], [3.075, 4.313, 6.949], [4.161, 9.939, 6.272], [6.429, 9.1, 12.288], [8.043, 7.101, 6.338], [4.188, 0.828, 10.324], [4.951, 3.144, 5.599], [3.866, 0.668, 8.753], [1.1, 3.578, 8.615], [8.564, 9.489, 8.704], [5.426, 1.963, 6.616], [7.588, 9.056, 13.457], [9.155, 9.896, 19.971], [9.339, 2.092, 8.343], [1.422, 2.11, 6.508], [8.844, 5.83, 5.741], [1.598, 0.598, 7.089], [5.279, 10.141, 12.731], [3.673, 4.899, 12.974], [9.472, 10.308, 11.214], [9.036, 8.365, 6.4], [3.06, 0.923, 13.715], [6.899, 2.22, 7.181], [4.528, 3.191, 16.995], [2.257, 0.732, 8.567], [5.058, 6.634, 11.085], [8.522, 9.377, 10.308], [7.51, 6.721, 7.836], [4.508, 1.939, 7.97], [8.569, 0.456, 6.447], [9.6, 5.426, 10.84], [9.603, 4.062, 11.71], [5.689, 4.797, 7.362], [2.235, 8.461, 12.96], [2.621, 10.382, 6.053], [6.006, 6.187, 8.134], [9.541, 4.578, 6.457], [8.461, 1.982, 6.962], [10.308, 0.711, 17.694], [5.756, 6.215, 9.71], [8.199, 3.805, 12.424], [9.264, 9.726, 7.236], [7.319, 2.854, 13.412], [7.998, 4.893, 15.512], [1.624, 3.633, 7.062], [3.232, 3.343, 12.722], [1.421, 8.615, 14.361], [5.227, 0.574, 5.801], [4.754, 5.239, 11.833], [0.638, 4.596, 6.198], [4.244, 5.401, 14.392], [5.017, 7.252, 7.414], [1.148, 7.174, 15.073], [9.994, 6.9, 11.34], [9.304, 4.631, 8.091], [4.519, 5.859, 5.264], [5.155, 7.275, 5.787], [0.322, 10.137, 7.281], [7.189, 3.69, 14.807], [8.888, 7.849, 10.714], [6.736, 7.377, 5.403], [4.984, 4.715, 16.859], [4.384, 8.617, 5.366], [4.37, 9.854, 7.912], [9.894, 3.032, 10.528], [3.62, 7.397, 10.891], [2.304, 7.317, 11.808], [8.979, 3.137, 5.94], [10.086, 6.757, 12.954], [10.008, 3.449, 8.976], [5.899, 2.566, 12.699], [4.1, 2.461, 15.602], [3.825, 2.479, 24.126], [5.596, 5.906, 21.484], [9.068, 1.068, 23.641], [3.827, 1.107, 25.6], [2.078, 3.597, 23.824], [7.144, 2.243, 22.056], [0.326, 2.483, 24.122], [7.302, 4.851, 21.812], [7.325, 3.331, 20.34], [3.185, 7.046, 16.832], [5.574, 1.069, 23.64], [3.823, 6.367, 25.571], [2.772, 0.4, 17.479], [0.259, 7.451, 21.926], [0.342, -0.306, 21.788], [2.08, 8.854, 23.812], [7.683, 6.383, 18.298], [8.743, 4.8, 19.754], [7.326, 3.928, 25.645], [7.238, 9.735, 18.385], [3.822, 3.925, 25.646], [0.329, 7.737, 24.092], [5.574, 5.075, 25.21], [9.074, 3.594, 23.83], [0.266, 1.478, 13.102], [3.832, 9.163, 25.63], [9.079, -0.187, 25.218], [0.342, 8.686, 20.319], [5.574, 3.595, 23.834], [0.328, 3.927, 25.639], [7.328, 7.734, 24.096], [3.701, 3.337, 20.076], [0.325, 6.367, 25.564], [5.571, 6.322, 23.618], [3.968, 7.376, 21.896], [8.973, 6.068, 21.501], [5.583, 8.852, 23.815], [2.078, 6.327, 23.614], [3.83, 4.905, 21.602], [7.548, 6.322, 14.89], [7.323, 1.109, 25.602], [0.33, 9.165, 25.63], [0.328, 1.108, 25.591], [9.137, 0.819, 21.565], [3.83, 7.735, 24.094], [7.323, 6.367, 25.573], [10.672, 3.529, 20.139], [6.492, 1.446, 19.928], [8.442, 9.958, 15.96], [0.179, 4.976, 21.602], [9.07, 6.324, 23.615], [7.332, 9.164, 25.636], [4.093, 8.964, 18.515], [7.849, 4.836, 17.12], [0.386, 2.25, 21.962], [2.077, 5.075, 25.203], [2.09, 7.37, 19.998], [7.323, 2.481, 24.127], [7.371, 7.484, 22.016], [7.392, 8.804, 20.442], [9.075, 5.075, 25.205], [5.613, 2.209, 17.678], [6.302, 6.944, 19.823], [5.581, -0.187, 25.219], [2.082, 1.071, 23.639], [2.064, 5.957, 21.464], [9.078, 8.852, 23.813], [2.081, -0.187, 25.216], [8.647, 7.755, 17.185], [2.058, 0.858, 21.48], [3.678, 8.79, 20.493], [7.352, -0.249, 21.871], [1.588, 1.804, 15.789], [5.55, 9.641, 20.372], [4.463, 1.345, 12.208], [0.995, 7.341, 10.868], [7.011, 9.639, 10.859], [4.692, 6.431, 15.965], [9.604, 4.839, 15.227], [8.013, 1.45, 13.702], [5.367, 0.326, 18.345], [10.562, 9.405, 14.23], [9.364, 0.114, 13.17], [5.039, -0.073, 16.253], [9.068, 2.229, 20.142], [6.192, 7.074, 17.086], [2.023, 9.845, 20.048], [0.307, 3.44, 18.075], [0.391, 8.726, 18.155], [5.538, 4.211, 19.927], [1.27, 1.93, 17.694], [3.896, 2.276, 21.952], [2.38, 9.366, 15.49], [5.291, 7.926, 14.928], [3.466, 0.645, 15.603], [0.502, 5.571, 14.246], [5.95, 7.577, 12.022], [5.508, 0.835, 21.511], [7.209, 8.195, 15.393], [2.361, 8.747, 17.538], [4.138, 1.194, 19.89], [2.024, 4.484, 20.044], [1.776, 4.376, 14.864], [3.2, 3.114, 17.992], [2.339, 5.891, 12.674], [1.623, 2.599, 13.846], [0.304, 4.11, 12.816], [9.071, 9.659, 17.634], [3.79, -0.285, 21.972], [8.977, 7.391, 19.892], [1.594, 1.954, 19.75]]}, "run_times": ["melt and quench of 2 cells with the learned potential PET-MAD, 64 runs (183 atoms): 2,191 to 5,471 s each on 4 vCPUs (AMD EPYC, Intel Xeon).", "r²SCAN relaxation, 128 runs (183 atoms): 156 to 1,100 s each on 16 vCPUs (AMD EPYC, Intel Xeon).", "HSE06 single point, 4 runs (183 atoms): 549 to 808 s each on 16 vCPUs (AMD EPYC)."]}